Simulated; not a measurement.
{"formula": "AgSnO(AsO4)", "space_group": "C2/c", "property": "point defect", "of": {"defect": "N on O's site", "site": ["O", "8f", 0.1032, 0.2114, 0.6235]}, "method": {"name": "HSE06 supercell at one k-point, with the atoms held where r²SCAN left them after a search in PBEsol, and corrected for its size", "program": "VASP 6.6.1, with our DFT code for the band gap and the permittivities, and pydefect 0.10.1 for the correction"}, "notes": ["Only the nearest neighbours are listed, so longer bonds may be left out.", "The remaining notes are on the crystal's structure and ground state.", "r²SCAN puts Cu's and Ag's filled d levels too high, so such a compound's gap is typically 0.8 to 1.5 eV too narrow, and can close."], "caution": "Some of these results are doubtful; see the notes after them.", "structure": {"cell": {"a": 6.998, "b": 9.05, "c": 7.32, "beta": 114.95}, "sites": [["Ag", "4e", 0, 0.3321, 0.25], ["Sn", "4a", 0, 0, 0], ["As", "4e", 0, 0.6819, 0.25], ["O", "4e", 0, 0.0788, 0.25], ["O", "8f", 0.1032, 0.2114, 0.6235], ["O", "8f", 0.1838, 0.4315, 0.9159]], "relaxed_in": "r²SCAN", "starting_structure": "a calculated one from the Alexandria database"}, "values": {"host_band_gap_eV": 2.3, "stable_charges": [0, -1], "transition_levels": [{"charges": "0/-1", "above_valence_band_eV": 1.24, "below_conduction_band_eV": 1.06}]}, "ground_state": {"method": "r²SCAN", "program": "our DFT code", "energy_above_hull_meV_per_atom": 2, "magnetic_order": "none"}, "notes_on_the_results": {"notes": ["Charges from +1 to −1 were calculated, in a supercell of 80 atoms whose images lie 10.4 Å apart. There, at one mean-value k-point, away from Γ, VASP relaxed eleven defect structures with PBEsol, and then, with r²SCAN, the best at each charge that the defect held. A relaxation stops, often at its first step in the second functional, once it is predicted to gain under 4 meV more in the first or 8 meV in the second, and that gain is counted. One that runs out of steps may have up to 50 meV left. The size correction (after Kumagai and Oba) uses a static permittivity of 9.2 to 11.6 by axis. Of three sites it is on the one that is lowest at a charge of −1, by 0.04 and 0.86 eV in PBEsol. Its other charges were started only there, and on another site its levels may differ.", "VASP then ran HSE06 on four of the defect's structures and on the perfect cell, with the atoms held. Those are the states that were stable in r²SCAN or might become so, and the hybrid hasn't tested any other charge. The valence-band top is the perfect cell's highest level, moved by r²SCAN's step from its k-point to the true top, and the gap of 2.3 eV is HSE06's by our DFT code. These values leave out spin–orbit coupling, which narrows the ground state's gap by 0.05 eV.", "As the Fermi level rises through the gap, the defect's charge goes from 0 to −1. (0/−1) lies 1.24 eV above the valence-band top and 1.06 eV below the conduction-band bottom. No positive state was found to be stable in the gap (though the crossing (+1/0) lies only 0.19 eV inside the valence band).", "Counting from the valence-band top, the study from r²SCAN's energies, in the same gap, has (+1/0) at 0.60 eV; (0/−1) at 1.54 eV.", "At a charge of −1, it has 1 As at 1.72 Å, 1 Sn at 2.07 Å and 1 Ag at 2.30 Å, where O had 1 As at 1.70 Å and 1 Sn at 2.11 Å. At a charge of 0, with one unpaired electron and 64% of the atoms' spin on one N and one Ag, it has 1 As at 1.78 Å, 1 Sn at 2.15 Å and 2 Ag at 2.26 to 2.28 Å, where O had 1 As at 1.70 Å and 1 Sn at 2.11 Å.", "At a charge of +1, HSE06 leaves a force of 1.3 eV/Å, net of any in the perfect cell, on an atom of a localised state that misses being stable by 0.19 eV, so that state might gain up to some tenths of an eV by relaxing."], "on_the_method": {"known_error": "Only two deep acceptors' levels were checked, which were 0.06 and 0.13 eV deeper than measured."}}, "run_times": {"this_property": ["Our DFT code, r²SCAN single point (16 atoms, 45 k-points): 6 s on 4 vCPUs (AMD EPYC).", "Our DFT code, HSE06 single point with band energies (16 atoms, 84 k-points, bands at 2 k-points): 1.9 min on 16 vCPUs (AMD EPYC).", "Our DFT code, r²SCAN single point with band energies (16 atoms, 100 k-points, bands at 4 k-points): 13 s on 4 vCPUs (AMD EPYC).", "Our DFT code, r²SCAN DFPT Γ-point phonons, permittivity and Born charges with their ground state (16 atoms, 120 k-points, further k-points of its own for the field's response): 1.8 min on 16 vCPUs (AMD EPYC).", "pydefect, finite-size charge corrections, 21 runs: 2 to 3 s each on 4 vCPUs (AMD EPYC), summing to 48 s.", "Its runs, timed or not, include those on the perfect crystal, and the semilocal search for the defect's structures."]}}